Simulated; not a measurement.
{"formula": "(AsCl3)3(Cl2)", "space_group": "Cm", "property": "relaxed structure and formation energy", "method": {"name": "r²SCAN+rVV10", "program": "dft", "known_error": "On crystals of molecules or chains in our tests, it missed measured formation enthalpies by 0.07 eV per atom and volumes by 3% on average. Its competing phases and elements may have used any of our builds. Put on one zero, their energies agreed within 0.13 meV per atom in nine of ten, but about one magnetic run in fifty ended in another state."}, "notes": ["DFT took every step of the relaxation. No distortion of lower symmetry was looked for, except any that an order of spins or orbitals brings, so the crystal may be unstable against one.", "The hull is built from a list of measured and predicted phases of these elements, in the same method. Most of those were relaxed by a learned potential and then loosely by DFT, which in a few left the potential's cell as it was.", "The cohesive energy is relative to free atoms, and not to free molecules.", "A label such as As1 counts that element's sites, in the structure's order.", "The formation energy is relative to grey As and Cl₂ molecules.", "In a crystal of molecules, the gap in r²SCAN+rVV10 was typically 35 to 45% narrower than by G₀W₀ in our tests."], "caution": "Some of these results are doubtful; see the notes after them.", "structure": {"cell": {"a": 13.854, "b": 10.42, "c": 6.446, "beta": 108.19}, "sites": [["As", "2a", 0, 0, 0], ["As", "2a", 0.2738, 0, 0.8451], ["As", "2a", 0.5531, 0, 0.2873], ["Cl", "2a", 0.1761, 0, 0.5021], ["Cl", "2a", 0.4044, 0, 0.3456], ["Cl", "2a", 0.8967, 0, 0.6688], ["Cl", "4b", 0.0967, 0.1619, 0.9685], ["Cl", "4b", 0.1215, 0.341, 0.5018], ["Cl", "4b", 0.2771, 0.4042, 0.1074], ["Cl", "4b", 0.3731, 0.1606, 0.8231]], "relaxed_in": "r²SCAN+rVV10", "before_relaxation": {"source": "a calculated one from the Open Quantum Materials Database", "space_group": "Cm", "cell": {"a": 14.141, "b": 10.262, "c": 7.341, "beta": 115.67}, "sites": [["As", "2a", 0, 0, 0], ["As", "2a", 0.2945, 0, 0.6558], ["As", "2a", 0.6191, 0, 0.3944], ["Cl", "2a", 0.1205, 0, 0.4876], ["Cl", "2a", 0.4535, 0, 0.1563], ["Cl", "2a", 0.8836, 0, 0.6775], ["Cl", "4b", 0.0965, 0.1647, 0.9859], ["Cl", "4b", 0.1067, 0.3384, 0.5773], ["Cl", "4b", 0.3048, 0.4026, 0.1395], ["Cl", "4b", 0.3329, 0.1625, 0.5072]]}}, "values": {"formation_energy_eV_per_atom": -0.759, "energy_above_hull_meV_per_atom": 46, "cohesive_energy_eV_per_atom": 2.45, "band_gap_eV": 2.8, "gap_is_direct": false, "least_direct_gap_eV": 2.82, "density_g_per_cm3": 2.31, "volume_Å3_per_atom": 31.57, "magnetic_order": "none", "dimensions_of_bonding": 0, "is_polar": true, "nearest_neighbours_Å": {"Cl–Cl": 2.0, "As–Cl": 2.17}, "neighbours": {"As1, As2 and As3": "3 Cl at 2.17 to 2.21 Å [AsCl₃ trigonal pyramid]", "Cl1, Cl2, Cl3, Cl4, Cl5 and Cl7": "1 As at 2.17 to 2.21 Å", "Cl6": "1 Cl at 2.00 Å"}, "lowest_mixture_of_other_formulas": [{"formula": "AsCl3", "space_group": "P2_12_12_1", "share_of_atoms": 0.857, "formation_energy_eV_per_atom": -0.905, "structure_is_from": "the Materials Project"}, {"formula": "Cl2", "space_group": "Cmce", "share_of_atoms": 0.143, "formation_energy_eV_per_atom": -0.207, "structure_is_from": "the Materials Project"}], "energy_above_that_mixture_meV_per_atom": 46, "lower_form_from_a_second_start": {"space_group": "Cm", "cell": {"a": 14.184, "b": 10.188, "c": 7.213, "beta": 125.67}, "sites": [["As", "2a", 0, 0, 0], ["As", "2a", 0.2601, 0, 0.8142], ["As", "2a", 0.5801, 0, 0.4817], ["Cl", "2a", 0.0751, 0, 0.534], ["Cl", "2a", 0.5641, 0, 0.1617], ["Cl", "2a", 0.8643, 0, 0.6298], ["Cl", "4b", 0.1065, 0.1633, 1.0225], ["Cl", "4b", -0.0374, 0.3372, 0.409], ["Cl", "4b", 0.2817, 0.402, 0.0615], ["Cl", "4b", 0.3086, 0.1657, 0.693]]}}, "notes_on_the_results": {"notes": ["The crystal's relaxation moved far from the starting structure.", "The strongest bonds, judged by their lengths, form separate AsCl₃ and Cl₂ groups, and the shortest contact between those is As–Cl at 3.17 Å. That joins two of one kind of part, and not parts of different kinds.", "Started from a learned potential's guess instead, DFT relaxes the crystal into another form, with space group Cm and 30.24 Å³ per atom, which is 7 meV per atom lower.", "Neighbours in that form: As1, As2 and As3 have 3 Cl at 2.18 to 2.20 Å [AsCl₃ trigonal pyramid]. Cl1, Cl2, Cl3, Cl4, Cl5 and Cl7 have 1 As at 2.18 to 2.20 Å. Cl6 has 1 Cl at 2.00 Å.", "In that form the strongest bonds, judged by their lengths, form separate AsCl₃ and Cl₂ groups, and the shortest contact between those is As–Cl at 3.34 Å. That joins two of one kind of part, and not parts of different kinds.", "The other values and the later notes are of the crystal, and not of that form.", "Another structure of this formula, one from OQMD in space group Cm too but with its atoms arranged differently, lies 7 meV per atom below the crystal. That structure has a formation energy of −0.766 eV per atom and 30.3 Å³ per atom, and is listed with 14 atoms in its primitive cell. It is made of separate AsCl₃ and Cl₂ groups with the same bonds as the crystal's. On its own mesh of k-points, that structure's gap is 2.7 eV in r²SCAN+rVV10.", "No moments survive from a start with parallel spins.", "The band gap is indirect, from a point near k = (1.01, 0.02, −0.28) to a point near k = (0, 0.44, 0). The least direct gap lies at a point near k = (1.01, 0.02, −0.28). Here k is in the reciprocal axes of the conventional cell."]}, "run_times": {"relaxation_and_ground_state": ["The learned potential PET-MAD, first guess at the structure, which DFT may not use (14 atoms): 17 s on 4 vCPUs (Intel Xeon).", "r²SCAN+rVV10 single point (14 atoms, 24 k-points, spin-polarised): 6 s on 16 vCPUs (AMD EPYC).", "r²SCAN+rVV10 single point (14 atoms, 24 k-points, spin-polarised): 37 s on 4 vCPUs (Intel Xeon).", "r²SCAN+rVV10 relaxation, 7 runs (14 atoms): from 5 s (18 k-points, 2 steps) to 23 s (18 k-points, 15 steps) on 16 vCPUs, summing to 90 s.", "r²SCAN+rVV10 single point with band energies, 3 runs (14 atoms, 30 k-points): from 10 s (bands at 28 k-points) to 23 s (bands at 82 k-points) on 16 vCPUs (Intel Xeon), summing to 49 s.", "Together these used 42 vCPU-minutes."]}}